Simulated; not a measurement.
{"formula": "TbRh4B4", "space_group": "P4_2/nmc", "property": "electric field gradients and quadrupole couplings", "method": {"name": "r²SCAN", "program": "our DFT code", "known_error": "In our tests on 74 crystals, 83 quadrupole couplings of various elements lay typically 10% from the measured ones, and within 25% four times in five, though small ones can be far off."}, "notes": ["The gradients are for atoms at rest. Vzz is the tensor's principal value of largest size. A coupling is the size of eQVzz/h, for the isotope's tabulated quadrupole moment Q (Stone, IAEA, INDC(NDS)-0833, 2021).", "In our tests on five metals of lanthanides with 4f in the core, each relaxed in both codes, our DFT code's and VASP's gradients at atoms other than the lanthanide and Pt differed by up to a quarter, and small ones and their asymmetries by more.", "Any hyperfine field from the 4f moments of Tb is left out.", "The remaining notes are on the crystal's structure and ground state.", "A real form can lie above another if it is made at high pressure or temperature. DFT can also misrank two forms, as r²SCAN puts rutile above anatase, and hcp Co above bcc.", "Tb is calculated as trivalent, with its 4f electrons held in the core, so their moment and levels are left out. Its PAW file is pslibrary's, regenerated with an added f projector that was set by agreement with VASP."], "caution": "Some of these results are doubtful; see the notes after them.", "structure": {"origin_choice": 2, "cell": {"a": 5.309, "c": 7.422}, "sites": [["Tb", "2a", 0.75, 0.25, 0.75], ["Rh", "8g", 0.25, 0.5016, 0.6049], ["B", "8g", 0.25, 0.0801, 0.9004]], "relaxed_in": "r²SCAN", "starting_structure": "a calculated one from the Materials Project"}, "values": {"sites": {"Tb": {"Vzz_1e21_V_per_m2": null}, "Rh": {"Vzz_1e21_V_per_m2": -3.03, "asymmetry": 0.55}, "B": {"Vzz_1e21_V_per_m2": -0.42, "asymmetry": 0.5, "Vzz_axis": "at 22° to its shortest bond (to B)", "isotope": "11B", "quadrupole_coupling_size_MHz": 0.412, "highest_NQR_line_MHz": 0.215}}}, "ground_state": {"method": "r²SCAN", "program": "our DFT code", "energy_above_hull_meV_per_atom": 17, "magnetic_order_without_4f_moments": "none"}, "notes_on_the_results": {"notes": ["In 10²¹ V/m², Vzz comes out as −12.2 (asymmetry 0.00) at Tb. That isn't given as a value, since the 4f electrons are frozen as a round shell, which leaves out their own gradient.", "By Löwdin's projections, B's p orbital along the axis of Vzz holds 0.87 electrons, and the two across it 0.84 each on average. These counts move charge from anions to cations, so they compare only between sites with like neighbours, and to about 0.03 electron. In our tests an imbalance of under 0.2 electron followed the gradient poorly.", "At Rh, a coarser mesh of k-points may change the gradient by up to a quarter, or by 0.04 × 10²¹ V/m² where it is small.", "The remaining notes are on the crystal's structure and ground state.", "Another structure of this formula, one built by analogy with a form of TbIr₄B₄, in space group P4_2/n, lies 13 meV per atom below the crystal."]}, "run_times": {"this_property": ["Our DFT code, r²SCAN single point with electric field gradients, 2 runs (18 atoms): 7 s (490 k-points) and 12 s (864 k-points) on 16 vCPUs (AMD EPYC).", "Our DFT code, r²SCAN single point (18 atoms, 490 k-points): 15 s on 16 vCPUs (AMD EPYC).", "Together these used 9.1 vCPU-minutes."]}}